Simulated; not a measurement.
{"formula": "LiGa4VO8", "space_group": "C2/m", "property": "orbital make-up of the electronic states", "method": {"name": "r²SCAN+U (U = 1 eV on V), with Löwdin's projections of the states", "program": "our DFT code", "known_error": "In our tests on eleven compounds of Cr to Ni, VASP's U, which acts on other orbitals than our DFT code's, gave the d states 1 to 9 points more of the valence edge, in one made the lowest empty state another band's, and moved the d states' centre up by up to 0.4 eV and the anion's p down by up to 0.6 in the five where those were compared, while another choice of orbitals often changes a share by 10 to 60% of itself."}, "notes": ["Our DFT code projects the states on free atoms' orbitals, made orthogonal by Löwdin's method, and our own script averages over energy, so counts and shares are approximate.", "A shell's centre is the mean energy of the middle 80% of its filled states, over all its element's atoms, and its marks are the means around their 10% and 90% points. Its count includes its share of the bonds, so a formally empty shell has one too.", "What a shell has below the lowest energy that is counted, as in the 2s bands of N, O and F, is left out, so its count can be short.", "Energies are from the valence-band top, and states are counted down to −12 eV, or −17 for Ga 4s. A shell may have gaps between its marks, so its centre is a mean and needn't be a level. Weight in a distant band can pull a mark far out, and the centre too.", "The U lowers the filled states of the shell that it acts on and raises the empty ones, so these figures depend on its size.", "The shares of the highest filled and the lowest empty state are means over any states that are degenerate with them. Those within 0.3 eV can differ, since a flatter band nearby can outweigh that state.", "The rest of the states lies in shells that aren't named, such as most elements' outer s, or in no orbital, as between the atoms. Most metals' empty p shells aren't projected on, so their neighbours' counts and shares take in part of that weight.", "The remaining notes are on the crystal's structure and ground state.", "In our tests on oxides, the gap in r²SCAN with a U missed measured ones by 0.5 eV on average, and was about as often too wide as too narrow.", "r²SCAN+U can choose the wrong magnetic order, or give one to a crystal that really has none."], "caution": "The crystal's structure or ground state is in some doubt; see the notes after the results.", "structure": {"cell": {"a": 9.982, "b": 5.86, "c": 5.745, "beta": 123.98}, "sites": [["Li", "2a", 0, 0, 0], ["Ga", "4e", 0.25, 0.25, 0], ["Ga", "4i", 0.3824, 0, 0.6212], ["V", "2c", 0, 0, 0.5], ["O", "4i", 0.2489, 0, 0.2297], ["O", "4i", 0.2496, 0, 0.7599], ["O", "8j", 0.0118, 0.2404, 0.7537]], "relaxed_in": "r²SCAN+U (U = 1 eV on V)", "starting_structure": "a calculated one, made by putting other elements into a structure from the Materials Project or the Crystallography Open Database and relaxing it with the learned potential PET-OMat"}, "values": {"filled_shells": {"Ga 4s": {"electrons_per_atom": 0.5, "centre_eV": -7.32, "lower_mark_eV": -8.7, "upper_mark_eV": -5.0}, "Ga 4p": {"electrons_per_atom": 0.7, "centre_eV": -5.24, "lower_mark_eV": -7.1, "upper_mark_eV": -3.5}, "V 3d": {"electrons_per_atom": 3.1, "centre_eV": -2.02, "lower_mark_eV": -6.0, "upper_mark_eV": -0.1}, "O 2p": {"electrons_per_atom": 5.0, "centre_eV": -4.07, "lower_mark_eV": -6.9, "upper_mark_eV": -2.3}}, "shares_within_0.3_eV_of_the_valence_band_top_percent": {"V 3d": 81, "O 2p": 15, "Ga 4s": 2, "Ga 4p": 1, "the rest": 1}, "shares_within_0.3_eV_of_the_conduction_band_bottom_percent": {"V 3d": 78, "O 2p": 10, "Ga 4s": 5, "Ga 4p": 2, "the rest": 5}, "shares_of_the_highest_filled_state_percent": {"V 3d": 78, "O 2p": 20, "Ga 4p": 1, "Ga 4s": 1, "the rest": 1}, "shares_of_the_lowest_empty_state_percent": {"Ga 4s": 33, "V 3d": 26, "O 2p": 5, "Ga 4p": 2, "the rest": 34}}, "ground_state": {"method": "r²SCAN+U", "program": "our DFT code", "energy_above_hull_meV_per_atom": 16, "magnetic_order": "antiferromagnetic"}, "notes_on_the_results": {"notes": ["The remaining notes are on the crystal's structure and ground state.", "The electrons with a U may settle in several states, and this is the lowest that a search found in this cell."]}, "run_times": {"this_property": ["Our DFT code, r²SCAN+U single point with density of states (28 atoms, 75 k-points, 700-point k-mesh for the density of states, spin-polarised): 95 s on 16 vCPUs (AMD EPYC)."]}}